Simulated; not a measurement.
{"film": "Mo", "face": "Mo(110)", "precursor": "MoO2(acac)2", "co_reactants": ["NH3"], "abbreviations": {"Hacac": "acetylacetone (enol), C5H8O2", "acac": "acetylacetonate, C5H7O2"}, "about": "A calculated cycle of thermal atomic layer deposition (ALD), in growth on one face of the film itself, so it says nothing of nucleation on another material. Its values are calculated, and use a measurement only where they say so. The precursor and the process may never have been tried, and volatility wasn't calculated. * marks an adsorbed species, (g) a gas and (s) a solid. Formulas show which atoms are joined, and no multiple bonds.", "caveat": "In rev-vdW-DF2's tests of this slab with Cl, CO and an adatom, a finer k-mesh than the energies' moved an energy of adsorption by up to 0.03 eV (1.5%), a wider cell (where the site was the same) by 0.02 eV (0.8%), and more held layers by 0.02 eV (0.9%), where the percentages are of those energies' mean size.", "series": ["Thermal ALD on Mo(110) with NH3, in which the metal's precursor changes", "Thermal ALD on Mo(110) from MoO2(acac)2, in which the co-reactant changes", "Thermal ALD from MoO2(acac)2 and NH3, in which the film or its face changes"], "conditions": "MoO2(acac)2 at 10 Pa for 2 s, then NH3 at 100 Pa for 10 s, each followed by 5 s in vacuum.", "method": {"slab": "The slab was cut from the crystal at rev-vdW-DF2's lattice (a = 3.149 Å), and is 6.7 Å thick, with its lowest 50% of atoms held.", "dft": "Plane-wave PAW DFT in our DFT code. Each adsorbed fragment and each step was calculated alone on a slab about 11 to 14 Å wide. Learned potentials proposed poses and paths, and rev-vdW-DF2 gave the structures and the adsorbates' harmonic vibrations. r²SCAN+rVV10, optB88-vdW and RPBE are single points on those. optB88-vdW is close kin to rev-vdW-DF2, so their agreement shows little. RPBE has no dispersion, and can leave a molecule unbound on those structures, which acts as a false barrier to its landing, so its kinetics means little for bulky precursors.", "network": "The steps were listed by rule: the loss of each ligand, the scissions of small fragments, chosen transfers of H and of ligands, and the ways to volatile products. A step outside that list may be faster. A metal complex or silane that any of our cycles doses is taken only in the pose in which it lands, even where a step makes it on the face. Some have a form that is lower by 0.2 to about 2 eV, so such a step can be far too slow. A larger ligand breaks down only by the one or two routes that a rough search with the learned potential PET-MAD found easiest, and takes H in one order. That choice matters: for one Ru precursor, adding other cycles' carbon fragments cut the growth 7 to 600 times, and the precursor's own deposition thousands of times.", "rates": "Harmonic transition-state theory, on the adsorbates' own modes less a saddle's lowest, with those under 50 cm⁻¹ raised to that, and ideal gases with their full entropy. There's no tunnelling, and equivalent paths count once. Diffusion and a molecule's landing in its adsorbed state are assumed to have no barrier. An atom joins or leaves a solid, with no barrier, as a bare adatom. On a flat face a lone one usually lies well above the solid, so the last ligand may leave more easily at a real step or island. A metal atom can also do so with one of the face's O, as at a kink, and in a further run with one halogen. Either can give etching, which may or may not be real. Where DFT's layers of a compound film's own elements, or of Al or Zn, gather into islands, atoms also pass straight between those and the solids, which can speed etching as well as growth, though a step's values are a lone adatom's. Other atoms first have to leave theirs.", "simulation": "Our own mean-field rate equations, with 15 sites a nm² and nothing fitted to measurements, ran from the clean face for up to 100 cycles. Residues can go on building up for thousands, so even a growth that isn't marked as still changing may later fall, or stop. By-products never return, one with a metal, Si or B but no C or H leaves no faster than its vapour pressure in that functional allows (where it isn't also a reactant, and the calculated solids and 100 Pa of O2 can make it up; RPBE's is often many powers of ten above the others', and can give false etching), and the face keeps its structure. In a cycle, residues stay on top and block the face, and a solid that their chemical potentials favour is only noted. The precursor was also run by itself, on the steps that all its cycles on this face share, and once more with its metal's carbides, nitrides, oxides and phosphides free to grow and one atomic layer of the film within reach. Any carbon of its own can also become graphite, with no barrier, in a third such run, and in no other. In those three its own O, and its N except on a nitride, are crowded as its other fragments are. No other solid has a surface of its own, so the model can miss the growth of an oxide that ends a real window. The cycles ended sooner only where they repeated exactly, or were very slow to integrate. Any others are marked as still changing if their deposit varied by over 5% plus 0.005 atoms a nm² in the last 30, unless they swing. A swing's mean can depend on the time steps. Bare foreign adatoms that are under 1e-20 a site name no solid, unless the face also holds islands of them, or bare carbon chains.", "crowding": "A fragment's binding weakens as in DFT's layers of it, or of one with the same two or more atoms other than H, and steeply beyond the densest, which a small cell can make too sharp for a large ligand. Any other, and NH3, is raised by the layer's spreading pressure times its van der Waals footprint, and if it's volatile by at most its binding. Any attraction in DFT's layers is left out, unless single atoms gather into islands. A gas with a calculated vapour pressure counts as volatile above 1e-4 Pa, a sharp switch that can itself start or stop the growth. Only this cycle's own layers lend their curves, so another cycle on this face may crowd the same fragment differently. A molecule that may lie on top of the layer takes almost no room, so one that evaporates slowly can pile up past a layer. A metal complex's saddle is raised as its reactants are, and any other by the mean of its two sides. There are no hydrogen bonds between unlike species, so NH3 and H2O are hindered too much. In 5678 of our rev-vdW-DF2 calculations of a fragment or a saddle in a layer of another, made after this rule was chosen, the mean rise was 0.52 eV, and 0.80 eV by this rule, whose mean error was 0.50 eV (77% of the rises' mean size). 40% of those layers were of O, CO, Cl or F, and 75% on pure metals. A full layer can jam, since a step's products need their whole size in it, which can give a false lack of growth. Growth can be very sensitive to those sizes: making one residue 7% smaller cut one cycle's a hundredfold, and giving fragments that differ only in H their own sizes, in place of one, moved some onsets by over 200 K, in several functionals alike. The model also assumes that H crowds only H, that bare metal atoms crowd only each other, that a co-reactant's own O, N, halogen, Si, B, Al or Zn species crowd only each other (but for O beside a halide or oxide precursor), and that all the rest crowd each other. In DFT's layers those groups do crowd each other. The assumption stands in for a real layer's defects and for reactions on top of it, so the groups' amounts can add up to more than a real face holds. One further run has a single group. Where a layer was calculated in two cells, and its lone fragment binds more strongly in the wider one than in the narrower, that gain is left out, as is any smaller repulsion."}, "checks_against_measurements": ["This model missed our pass mark against published processes (70% of each outcome right, and temperatures within 50 K, better than guessing their median and 75% in order). So did an earlier version, whose cases guided its changes. It ran at its own doses, on flat faces, and is fitted to no case, but wasn't built blind to any. Growth counted, self-limited or not, at any temperature that the paper tried, unless one foreign solid stayed favoured. The figures are rev-vdW-DF2's. Its new cases are too few for a pass. Of 6 processes that grew the metal, it grew it in 3, but all of those are just old cases with one more dose. In 6 that grew an oxide or a nitride, it grew no metal, but nothing else either. For 7 precursors, its temperatures of decomposition were a mean 219 K from the published ones (42% of the absolute temperature; +162 K with its sign), or 120 K (23%; +40 K) if their carbon can become graphite, against 85 K for guessing their median. Many of the published ones are only upper bounds, and one is disputed. On the old cases, which are no test of the changes, it grew the metal in 19 of the 24 that did (RPBE in 4, and rev-vdW-DF2 in 2 if every adsorbate crowds every other), and wrongly in 3 of the 11 that didn't. It was off by 78 K (16%; +58 K) in 18 lowest reported temperatures of growth, against 47 K for guessing, and by 267 K (50%; +255 K) in 8 of decomposition, or 126 K (24%; +37 K) with graphite, against 86 K. Temperatures outside 50 to 650 °C count as those ends, and without graphite 9 of the 15 precursors didn't decompose below 650 °C. Most of the processes that grew the metal burn the ligands of Ru, Rh or Ir, and none confirms the model's growth from a chloride, or of a silicide or an aluminide.", "Every one was too far uphill in every method, so the methods' spread doesn't show this error. VASP repeated three of them in all but RPBE, and was a further 0.05 to 0.36 eV uphill (2% to 13% of the error). In rev-vdW-DF2, 93 differences between them of over 0.3 eV (5.1 on average) were 15% off, and 95% had the right sign. So rev-vdW-DF2 missed our pass mark (0.5 eV and 15%). For 3 that burn two precursors' ligands, the mean absolute error was 5.53 eV (8.9% of the mean size) in rev-vdW-DF2, 4.46 (7.1%) in r²SCAN+rVV10, 5.67 (9.1%) in optB88-vdW and 4.88 (7.8%) in RPBE. So rev-vdW-DF2 missed our pass mark (the same).", "Against 15 barriers of small molecules on Ru, Rh, Ir and NiAl, derived from measurements (three are those of functionals that match molecular beams, one of them RPBE), the mean absolute error was 0.41 eV (46% of the mean size) in rev-vdW-DF2, 0.50 (55%) in r²SCAN+rVV10, 0.35 (39%) in optB88-vdW and 0.16 (18%) in RPBE. On average rev-vdW-DF2 put the 7 from the gas 0.56 eV (77%) too low, the 5 splittings on the surface 0.29 eV (31%) too low and the 3 recombinations 0.28 eV (22%) too high. In rev-vdW-DF2, 29 differences between them of over 0.2 eV (0.87 on average) were 58% off, and 86% had the right sign. So rev-vdW-DF2 missed our pass mark (0.2 eV and 25%, with differences under 50% off and 85% right in sign). RPBE met it. Trends between faces are barely tested. No measured case had a halogen, a precursor or a large ligand, or was on Mo or a silicide.", "Against 9 binding energies of H, O and small molecules on Ru, Rh and Ir, derived from measurements, the mean absolute error was 0.33 eV (29% of the mean size) in rev-vdW-DF2, 0.49 (43%) in r²SCAN+rVV10, 0.33 (29%) in optB88-vdW and 0.29 (25%) in RPBE. In rev-vdW-DF2, all of them were too strong. RPBE's error is mostly that of NH₃ and two alkanes, which it binds too weakly or not at all. In rev-vdW-DF2, 7 differences between them of over 0.2 eV (0.61 on average) were 25% off, and 100% had the right sign. So rev-vdW-DF2 missed our pass mark (0.2 eV and 25%, with differences under 50% off and 85% right in sign). Trends between faces are barely tested. No measured case had a halogen, a precursor or a large ligand, or was on Mo or a compound."], "this_network": {"fragments": 110, "steps": {"with a saddle": 200, "with no saddle on their lowest proposed path": 2, "with an estimated top": 8}, "layers": 17}, "how_steps_are_given": "Each functional's list is the reaction energy and the barrier (electronic, in eV), and log10 of the rate constant per second at 200, 300 and 400 °C. All are for the bare face, and count from reactants that lie apart, so crowding changes them. A rate is the constant times each reactant's coverage, and a landing's is for one site at its dose's pressure. The bonds and the prefactor are rev-vdW-DF2's, and the prefactor goes with the electronic barrier at 300 °C. The lists of fastest steps rank only scissions, chosen transfers and desorption, and not additions or most other reverse steps, which may be faster.", "cycle": {"simulation": "rev-vdW-DF2's at 600 °C", "outcome": "self-limited growth, with solid MoC favoured", "its last cycle's balance for each Mo atom, to two figures, without traces but with side reactions, which an endless supply of gas can make huge": "MoO2(acac)2(g) + 930 NH3(g) → Mo(s) + 4 HCN(g) + 6 CO(g) + 1400 H2(g) + 460 N2(g)", "route": "One closed route along that cycle's net flows, for one unit of Mo. Others run beside it, so its net reaction needn't be the balance.", "net": {"reaction": "MoO2(acac)2(g) + 4 NH3(g) → Mo(s) + 4 HCN(g) + 6 CO(g) + 11 H2(g)", "electronic energy, and free energy at 200, 300 and 400 °C with each gas at 1 bar, in eV": {"rev-vdW-DF2": [19.08, 5.61, 3.4], "r²SCAN+rVV10": [20.99, 7.53, 5.31, 3.08], "optB88-vdW": [18.55, 5.08, 2.86, 0.63], "RPBE": [16.85, 3.39, 1.17, -1.06]}, "by_other_methods": {"about": "Enthalpy at 298 K, partly from measurement. The gases and the solid's free atoms are in each method, in Gaussians, with rev-vdW-DF2's vibrations. The atoms condense by their elements' measured enthalpies of sublimation (CRC Handbook, 2000), and a compound forms from its elements in rev-vdW-DF2. It has no spin–orbit coupling, whose lowering of a heavy atom would put deposition further downhill. No rate or simulation uses it. Against the tabulated enthalpies of 12 reductions of gaseous halides and oxides by H₂, the mean absolute error was 0.46 eV (20% of the mean size) in ωB97M-V, 0.55 (23%) in ωB97M(2) and 0.35 (15%) in CCSD(T). So ωB97M-V missed our pass mark (0.5 eV and 15%). On the 26 reactions by which the slabs' methods were checked, the mean absolute error was 0.72 eV (21% of the mean size) in ωB97M-V, 0.85 (25%) in ωB97M(2) and 0.32 (9.4%) in CCSD(T). On the 3 that burn ligands, the mean absolute error was 1.68 eV (2.7% of the mean size) in ωB97M-V, 1.68 (2.7%) in ωB97M(2) and 0.32 (2.1%) in CCSD(T) (on the 1 that gave a value). No scored case had Rh or Ir.", "enthalpy_at_25_°C_eV": {"CCSD(T)": 12.91, "ωB97M-V": 13.43, "ωB97M(2)": 13.83}}}, "doses": [{"dose": "MoO2(acac)2", "sum": "MoO2(acac)2(g) → Mo(s) + 6 CO(g) + 7 H2(g) + 4 C*", "steps": [{"step": "MoO2(acac)2(g) → MoO2(acac)2*", "rev-vdW-DF2": [-6.0, 0.0, 3.7, 3.6, 3.6], "r²SCAN+rVV10": [-6.67, 0.0, 3.7, 3.6, 3.6], "optB88-vdW": [-5.95, 0.0, 3.7, 3.6, 3.6], "RPBE": [-2.74, 0.0, 3.7, 3.6, 3.6]}, {"step": "MoO2(acac)2* → MoO2(CH3C(O)CC(CH3)O)(acac)* + H*", "rev-vdW-DF2": [7.8, 8.7, 9.3], "r²SCAN+rVV10": [-1.36, 0.68, 6.9, 7.9, 8.6], "optB88-vdW": [-0.97, 0.68, 6.9, 7.9, 8.7], "RPBE": [0.07, 0.7, 6.6, 7.7, 8.5], "bonds_at_the_saddle": "C–H 1.57 Å", "log10_prefactor": 13.9}, {"step": "MoO2(CH3C(O)CC(CH3)O)(acac)* → MoO2(acac)* + CH3C(O)CC(CH3)O*", "rev-vdW-DF2": [-0.93, 0.7, 6.0, 7.3, 8.3], "r²SCAN+rVV10": [-0.88, 0.92, 3.7, 5.4, 6.6], "optB88-vdW": [-0.82, 0.63, 6.7, 7.9, 8.8], "RPBE": [-1.14, 0.24, 10.9, 11.4, 11.7], "bonds_at_the_saddle": "Mo–O 3.18 Å", "log10_prefactor": 13.5}, {"step": "MoO2(acac)* → MoO(acac)* + O*", "rev-vdW-DF2": [-0.91, 0.22, 10.4, 10.9, 11.3], "r²SCAN+rVV10": [-0.95, 0.3, 9.6, 10.2, 10.7], "optB88-vdW": [-1.0, 0.12, 11.5, 11.8, 12.0], "RPBE": [-1.32, 0.0, 13.0, 13.1, 13.1], "bonds_at_the_saddle": "Mo–O 2.63 Å", "log10_prefactor": 12.9}, {"step": "MoO(acac)* → MoO* + acac*", "rev-vdW-DF2": [0.57, 0.98, 2.5, 4.3, 5.6], "r²SCAN+rVV10": [0.58, 1.04, 1.8, 3.7, 5.1], "optB88-vdW": [0.51, 0.91, 3.1, 4.8, 6.0], "RPBE": [0.62, 1.09, 1.2, 3.3, 4.7], "bonds_at_the_saddle": "Mo–O 2.86 Å", "log10_prefactor": 12.9}, {"step": "acac* → CH3C(O)CC(CH3)O* + H*", "rev-vdW-DF2": [-0.52, 0.48, 9.3, 10.0, 10.5], "r²SCAN+rVV10": [-0.54, 0.42, 10.0, 10.6, 11.0], "optB88-vdW": [-0.47, 0.6, 8.1, 9.0, 9.6], "RPBE": [-0.58, 0.58, 8.3, 9.2, 9.8], "bonds_at_the_saddle": "C–H 1.56 Å", "log10_prefactor": 14.3}, {"step": "CH3C(O)CC(CH3)O* → CH3C(O)CC(CH2)O* + H*", "times": "2", "rev-vdW-DF2": [0.65, 6.6, 7.6, 8.3], "r²SCAN+rVV10": [-0.31, 0.61, 7.1, 8.0, 8.6], "optB88-vdW": [-0.15, 0.73, 5.9, 7.0, 7.8], "RPBE": [0.01, 0.84, 4.6, 6.0, 6.9], "bonds_at_the_saddle": "C–H 1.45 Å", "log10_prefactor": 13.4}, {"step": "CH3C(O)CC(CH2)O* → CH3C(O)CC(CH)O* + H*", "times": "2", "rev-vdW-DF2": [-0.21, 0.84, 5.2, 6.5, 7.4], "r²SCAN+rVV10": [-0.36, 0.84, 5.3, 6.5, 7.4], "optB88-vdW": [-0.07, 0.99, 3.6, 5.2, 6.3], "RPBE": [0.0, 0.99, 3.6, 5.2, 6.3], "bonds_at_the_saddle": "C–H 1.62 Å", "log10_prefactor": 13.9}, {"step": "CH3C(O)CC(CH)O* → CH2C(O)CC(CH)O* + H*", "times": "2", "rev-vdW-DF2": [0.01, 0.87, 5.1, 6.4, 7.4], "r²SCAN+rVV10": [-0.07, 0.91, 4.7, 6.1, 7.1], "optB88-vdW": [0.07, 0.96, 4.2, 5.7, 6.7], "RPBE": [0.18, 1.0, 3.7, 5.3, 6.4], "bonds_at_the_saddle": "C–H 1.51 Å", "log10_prefactor": 14.1}, {"step": "CH2C(O)CC(CH)O* → CH2C(O)CC(C)O* + H*", "times": "2", "rev-vdW-DF2": [-0.36, 5.1, 6.4, 7.3], "r²SCAN+rVV10": [-0.43, 0.86, 4.4, 5.8, 6.9], "optB88-vdW": [-0.36, 0.82, 4.8, 6.2, 7.1], "RPBE": [-0.34, 0.81, 4.9, 6.3, 7.2], "bonds_at_the_saddle": "C–H 1.52 Å", "log10_prefactor": 13.4}, {"step": "CH2C(O)CC(C)O* → CH2C(C)O* + CCO*", "times": "2", "rev-vdW-DF2": [-0.4, 0.64, 7.0, 8.2, 9.1], "r²SCAN+rVV10": [-0.35, 0.83, 5.0, 6.5, 7.6], "optB88-vdW": [-0.44, 7.6, 8.7, 9.5], "RPBE": [-0.71, 0.3, 10.7, 11.2, 11.7], "bonds_at_the_saddle": "C–C 1.93 Å", "log10_prefactor": 13.8}, {"step": "CH2C(C)O* → CHC(C)O* + H*", "times": "2", "rev-vdW-DF2": [0.09, 1.0, 4.0, 5.5, 6.7], "r²SCAN+rVV10": [0.02, 1.05, 3.5, 5.2, 6.3], "optB88-vdW": [0.2, 1.1, 2.9, 4.6, 5.9], "RPBE": [0.22, 1.14, 2.5, 4.4, 5.6], "bonds_at_the_saddle": "C–H 1.67 Å", "log10_prefactor": 14.4}, {"step": "CHC(C)O* → CCO* + CH*", "times": "2", "rev-vdW-DF2": [-0.78, 0.52, 7.9, 8.9, 9.5], "r²SCAN+rVV10": [-0.86, 0.51, 8.0, 8.9, 9.6], "optB88-vdW": [-0.8, 0.52, 7.9, 8.8, 9.5], "RPBE": [-0.98, 0.49, 8.2, 9.1, 9.7], "bonds_at_the_saddle": "C–C 1.98 Å", "log10_prefactor": 13.4}, {"step": "CCO* → CO* + C*", "times": "4", "rev-vdW-DF2": [-0.3, 0.84, 4.9, 6.4, 7.5], "r²SCAN+rVV10": [-0.37, 0.89, 4.4, 6.1, 7.2], "optB88-vdW": [-0.3, 5.4, 6.9, 7.9], "RPBE": [-0.23, 0.64, 7.0, 8.2, 9.1], "bonds_at_the_saddle": "C–C 1.78 Å", "log10_prefactor": 13.9}, {"step": "MoO* → Mo(s) + O*, as at a kink, with no saddle by assumption", "reaction_energy_eV": {"rev-vdW-DF2": -1.58, "r²SCAN+rVV10": -1.63, "optB88-vdW": -1.51, "RPBE": -1.52}}, {"step": "CH* → C* + H*", "times": "2", "rev-vdW-DF2": [-0.01, 1.11, 2.3, 4.2, 5.5], "r²SCAN+rVV10": [-0.03, 1.18, 1.5, 3.5, 4.9], "optB88-vdW": [0.04, 1.17, 1.6, 3.6, 5.0], "RPBE": [0.16, 1.24, 0.9, 3.0, 4.5], "bonds_at_the_saddle": "C–H 1.53 Å", "log10_prefactor": 13.9}, {"step": "C* + O* → CO*", "times": "2", "rev-vdW-DF2": [1.73, 2.56, -13.8, -9.0, -5.7], "r²SCAN+rVV10": [1.88, 2.79, -16.1, -11.0, -7.4], "optB88-vdW": [1.71, 2.54, -13.5, -8.8, -5.5], "RPBE": [1.4, 2.42, -12.3, -7.8, -4.7], "bonds_at_the_saddle": "C–O 1.88 Å", "log10_prefactor": 13.5}, {"step": "CO* → CO(g)", "times": "6", "rev-vdW-DF2": [1.97, 1.97, -4.7, -1.1, 1.4], "r²SCAN+rVV10": [2.17, 2.17, -6.7, -2.8, -0.1], "optB88-vdW": [1.91, 1.91, -4.0, -0.5, 1.8], "RPBE": [1.45, 1.45, 0.9, 3.5, 5.3], "log10_prefactor": 16.2}, {"step": "2 H* → H2*, with no saddle by assumption", "times": "7", "note": "Many starts of H2* fell apart as they relaxed on the learned potential PET-MAD, so the simulation lets it split and rejoin with no saddle, beside any path that has one. DFT didn't test that.", "reaction_energy_eV": {"rev-vdW-DF2": 1.01, "r²SCAN+rVV10": 1.13, "optB88-vdW": 0.99, "RPBE": 0.95}}, {"step": "H2* → H2(g)", "times": "7", "rev-vdW-DF2": [0.4, 0.4, 10.5, 11.1, 11.6], "r²SCAN+rVV10": [0.49, 0.49, 9.5, 10.3, 10.9], "optB88-vdW": [0.35, 0.35, 11.0, 11.6, 11.9], "RPBE": [0.21, 0.21, 12.6, 12.8, 13.0], "log10_prefactor": 14.7}]}, {"dose": "NH3", "sum": "4 NH3(g) + 4 C* → 4 HCN(g) + 4 H2(g)", "steps": [{"step": "NH3(g) → NH3*", "times": "4", "rev-vdW-DF2": [-1.12, 0.0, 5.3, 5.2, 5.2], "r²SCAN+rVV10": [-1.21, 0.0, 5.3, 5.2, 5.2], "optB88-vdW": [-1.12, 0.0, 5.3, 5.2, 5.2], "RPBE": [-0.67, 0.0, 5.3, 5.2, 5.2]}, {"step": "NH3* → NH2* + H*", "times": "4", "rev-vdW-DF2": [-0.83, 0.76, 5.8, 6.9, 7.7], "r²SCAN+rVV10": [-0.9, 0.78, 5.7, 6.8, 7.6], "optB88-vdW": [-0.82, 0.82, 5.2, 6.4, 7.3], "RPBE": [-0.65, 0.92, 4.1, 5.5, 6.5], "bonds_at_the_saddle": "N–H 1.33 Å", "log10_prefactor": 13.6}, {"step": "NH2* → NH* + H*", "times": "4", "rev-vdW-DF2": [-0.92, 0.52, 9.3, 10.0, 10.5], "r²SCAN+rVV10": [-1.03, 0.5, 9.5, 10.1, 10.6], "optB88-vdW": [-0.89, 8.5, 9.3, 9.9], "RPBE": [-0.81, 0.62, 8.2, 9.1, 9.7], "bonds_at_the_saddle": "N–H 1.27 Å", "log10_prefactor": 14.5}, {"step": "NH* → H* + N*", "times": "4", "rev-vdW-DF2": [-0.2, 2.6, 4.5, 5.9], "r²SCAN+rVV10": [-0.25, 1.21, 2.1, 4.1, 5.5], "optB88-vdW": [-0.2, 1.22, 2.0, 4.0, 5.4], "RPBE": [-0.2, 1.19, 2.4, 4.3, 5.7], "bonds_at_the_saddle": "N–H 1.30 Å", "log10_prefactor": 14.8}, {"step": "C* + N* → CN*", "times": "4", "rev-vdW-DF2": [0.51, 1.96, -7.7, -4.1, -1.5], "r²SCAN+rVV10": [0.58, 2.09, -9.1, -5.2, -2.5], "optB88-vdW": [0.52, 1.95, -7.5, -4.0, -1.4], "RPBE": [0.43, 1.84, -6.4, -3.0, -0.6], "bonds_at_the_saddle": "C–N 1.88 Å", "log10_prefactor": 13.2}, {"step": "CN* + H* → HCN*", "times": "4", "rev-vdW-DF2": [0.12, 1.24, 0.5, 2.8, 4.4], "r²SCAN+rVV10": [0.18, 1.32, -0.4, 2.1, 3.8], "optB88-vdW": [0.11, 1.25, 0.4, 2.7, 4.3], "RPBE": [0.08, 1.24, 0.5, 2.8, 4.4], "bonds_at_the_saddle": "C–H 1.65 Å", "log10_prefactor": 13.7}, {"step": "HCN* → HCN(g)", "times": "4", "rev-vdW-DF2": [3.36, 3.36, -18.3, -12.1, -7.8], "r²SCAN+rVV10": [3.65, 3.65, -21.4, -14.7, -10.0], "optB88-vdW": [3.23, 3.23, -16.9, -11.0, -6.8], "RPBE": [2.58, 2.58, -9.9, -5.2, -1.9], "log10_prefactor": 17.4}, {"step": "2 H* → H2*, with no saddle by assumption", "times": "4", "values": "as above"}, {"step": "H2* → H2(g)", "times": "4", "values": "as above"}]}]}, "competing_reactions": {"fastest_steps_of_each_reactant_and_ligand": {"MoO2(acac)2*": [{"step": "MoO2(acac)2* → MoO2(acac)* + acac*", "rev-vdW-DF2": [0.04, 12.0, 12.1, 12.2], "r²SCAN+rVV10": [-1.7, 0.09, 11.5, 11.7, 11.8], "optB88-vdW": [-1.32, 0.04, 12.1, 12.2, 12.3], "RPBE": [-0.49, 0.23, 10.1, 10.5, 10.8], "bonds_at_the_saddle": "Mo–O 2.63 Å", "log10_prefactor": 12.5}, {"step": "MoO2(acac)2* → MoO(acac)2* + O*", "rev-vdW-DF2": [10.6, 10.9, 11.2], "r²SCAN+rVV10": [-1.76, 0.24, 10.1, 10.5, 10.8], "optB88-vdW": [-1.47, 0.2, 10.5, 10.8, 11.1], "RPBE": [-0.64, 0.46, 7.7, 8.5, 9.1], "bonds_at_the_saddle": "Mo–O 2.32 Å", "log10_prefactor": 12.6}, {"step": "MoO2(acac)2* → MoO2(CH3C(O)CC(CH3)O)(acac)* + H*", "values": "as above"}, {"step": "MoO2(acac)2* → MoO2(acac)2(g)", "rev-vdW-DF2": [6.0, 6.0, -42.7, -31.5, -23.7], "r²SCAN+rVV10": [6.67, 6.67, -49.8, -37.4, -28.7], "optB88-vdW": [5.95, 5.95, -42.2, -31.1, -23.3], "RPBE": [2.74, 2.74, -8.0, -2.9, 0.7], "log10_prefactor": 21.3}], "NH3*": [{"step": "NH3* + N* → NH2* + NH*", "rev-vdW-DF2": [-0.63, 0.58, 7.3, 8.1, 8.7], "r²SCAN+rVV10": [-0.65, 0.62, 7.0, 7.8, 8.4], "optB88-vdW": [-0.62, 0.6, 7.1, 7.9, 8.5], "RPBE": [-0.45, 0.7, 6.1, 7.1, 7.8], "bonds_at_the_saddle": "N–H 1.22 Å, N–H 1.45 Å", "log10_prefactor": 13.2}, {"step": "NH3* → NH2* + H*", "values": "as above"}, {"step": "NH3* → NH3(g)", "rev-vdW-DF2": [1.12, 1.12, 4.3, 6.2, 7.5], "r²SCAN+rVV10": [1.21, 1.21, 3.3, 5.4, 6.8], "optB88-vdW": [1.12, 1.12, 4.3, 6.2, 7.4], "RPBE": [0.67, 0.67, 9.1, 10.2, 10.8], "log10_prefactor": 16.0}], "acac*": [{"step": "acac* → CH3CCHC(CH3)O* + O*", "rev-vdW-DF2": [-1.75, 0.35, 10.2, 10.7, 11.1], "r²SCAN+rVV10": [-1.87, 0.32, 10.5, 11.0, 11.3], "optB88-vdW": [-1.69, 0.42, 9.4, 10.1, 10.6], "RPBE": [0.46, 9.0, 9.7, 10.2], "bonds_at_the_saddle": "C–O 1.85 Å", "log10_prefactor": 13.8}, {"step": "acac* → CH3C(O)CC(CH3)O* + H*", "values": "as above"}, {"step": "acac* → CH3C(CH)O* + CH3CO*", "rev-vdW-DF2": [-0.4, 0.47, 8.3, 9.2, 9.8], "r²SCAN+rVV10": [-0.48, 0.45, 8.5, 9.3, 9.8], "optB88-vdW": [-0.31, 0.49, 8.1, 9.0, 9.6], "RPBE": [-0.47, 0.41, 8.9, 9.7, 10.2], "bonds_at_the_saddle": "C–C 1.96 Å", "log10_prefactor": 13.3}]}, "the_precursor_alone": {"about": "One dose and purge of the precursor on the clean face at 400 °C, in rev-vdW-DF2's simulation.", "gases_given_off_less_taken_up_per_nm2": {"H2(g)": 6.5, "MoO2(acac)2(g)": -0.93, "CO(g)": 0.32}, "left_on_each_nm2": {"O*": 5.2, "C2*": 4.1, "C*": 0.69}, "one_of_its_routes": "MoO2(acac)2(g) → Mo(s) + 7 H2(g) + 5 C2* + 6 O*", "steps": [{"step": "MoO2(acac)2(g) → MoO2(acac)2*", "values": "as above"}, {"step": "MoO2(acac)2* → MoO2(acac)* + acac*", "values": "as above"}, {"step": "MoO2(acac)* → MoO(acac)* + O*", "values": "as above"}, {"step": "MoO(acac)* → MoO* + acac*", "values": "as above"}, {"step": "acac* → CH3C(O)CC(CH3)O* + H*", "times": "2", "values": "as above"}, {"step": "CH3C(O)CC(CH3)O* → CH3CCC(CH3)O* + O*", "times": "2", "rev-vdW-DF2": [-1.7, 0.3, 9.8, 10.3, 10.7], "r²SCAN+rVV10": [-1.89, 0.22, 10.7, 11.1, 11.3], "optB88-vdW": [0.32, 9.7, 10.2, 10.6], "RPBE": [-1.64, 0.47, 8.0, 8.9, 9.4], "bonds_at_the_saddle": "C–O 1.88 Å", "log10_prefactor": 13.0}, {"step": "CH3CCC(CH3)O* → CH3CCCCH3* + O*", "times": "2", "rev-vdW-DF2": [-1.42, 0.23, 10.9, 11.2, 11.5], "r²SCAN+rVV10": [-1.5, 0.27, 10.5, 11.0, 11.3], "optB88-vdW": [-1.4, 0.22, 11.0, 11.3, 11.6], "RPBE": [-1.36, 0.24, 10.8, 11.2, 11.5], "bonds_at_the_saddle": "C–O 1.80 Å", "log10_prefactor": 13.3}, {"step": "CH3CCCCH3* → CH3CCCCH2* + H*", "times": "2", "rev-vdW-DF2": [-0.1, 0.6, 7.8, 8.7, 9.3], "r²SCAN+rVV10": [-0.15, 0.62, 7.5, 8.5, 9.1], "optB88-vdW": [-0.08, 0.67, 7.0, 8.0, 8.8], "RPBE": [-0.01, 0.68, 6.9, 8.0, 8.7], "bonds_at_the_saddle": "C–H 1.60 Å", "log10_prefactor": 13.9}, {"step": "CH3CCCCH2* → CH3CCCCH* + H*", "times": "2", "rev-vdW-DF2": [-0.72, 0.41, 9.8, 10.4, 10.7], "r²SCAN+rVV10": [-0.86, 0.34, 10.6, 11.0, 11.2], "optB88-vdW": [-0.63, 0.53, 8.5, 9.3, 9.8], "RPBE": [-0.56, 0.56, 8.2, 9.0, 9.6], "bonds_at_the_saddle": "C–H 1.46 Å", "log10_prefactor": 13.9}, {"step": "CH3CCCCH* → CH2CCCCH* + H*", "times": "2", "rev-vdW-DF2": [0.05, 0.62, 7.6, 8.5, 9.2], "r²SCAN+rVV10": [0.02, 0.64, 7.3, 8.3, 9.0], "optB88-vdW": [0.07, 0.69, 6.9, 7.9, 8.7], "RPBE": [0.15, 0.73, 6.5, 7.6, 8.4], "bonds_at_the_saddle": "C–H 1.58 Å", "log10_prefactor": 14.0}, {"step": "CH2CCCCH* → CHCCCCH* + H*", "times": "2", "rev-vdW-DF2": [-0.5, 0.52, 8.6, 9.3, 9.8], "r²SCAN+rVV10": [-0.64, 0.45, 9.3, 9.9, 10.3], "optB88-vdW": [-0.39, 0.67, 7.0, 8.0, 8.7], "RPBE": [-0.34, 0.69, 6.8, 7.8, 8.5], "bonds_at_the_saddle": "C–H 1.46 Å", "log10_prefactor": 13.8}, {"step": "CHCCCCH* → CHCCC* + CH*", "times": "2", "rev-vdW-DF2": [-0.7, 0.53, 8.0, 9.0, 9.6], "r²SCAN+rVV10": [-0.81, 0.53, 8.1, 9.0, 9.7], "optB88-vdW": [-0.76, 0.51, 8.2, 9.1, 9.7], "RPBE": [-0.75, 0.52, 8.1, 9.0, 9.7], "bonds_at_the_saddle": "C–C 1.97 Å", "log10_prefactor": 13.6}, {"step": "CHCCC* → CHC* + C2*", "times": "2", "rev-vdW-DF2": [-0.93, 0.56, 7.3, 8.3, 9.0], "r²SCAN+rVV10": [-1.02, 0.61, 6.8, 7.9, 8.7], "optB88-vdW": [-0.99, 0.56, 7.4, 8.4, 9.1], "RPBE": [-0.98, 0.57, 7.2, 8.2, 9.0], "bonds_at_the_saddle": "C–C 1.91 Å", "log10_prefactor": 13.3}, {"step": "CHC* → C2* + H*", "times": "2", "rev-vdW-DF2": [-0.15, 1.0, 3.8, 5.5, 6.6], "r²SCAN+rVV10": [-0.21, 1.02, 3.6, 5.3, 6.5], "optB88-vdW": [-0.14, 1.05, 3.3, 5.1, 6.3], "RPBE": [-0.1, 1.05, 3.3, 5.0, 6.3], "bonds_at_the_saddle": "C–H 1.39 Å", "log10_prefactor": 14.3}, {"step": "MoO* → Mo(s) + O*, as at a kink, with no saddle by assumption", "values": "as above"}, {"step": "CH* → C* + H*", "times": "2", "values": "as above"}, {"step": "2 C* → C2*", "rev-vdW-DF2": [-0.13, 1.65, -4.3, -1.3, 0.9], "r²SCAN+rVV10": [-0.1, 1.72, -5.0, -1.9, 0.4], "optB88-vdW": [-0.21, -3.5, -0.6, 1.4], "RPBE": [-0.35, 1.39, -1.5, 1.1, 2.8], "bonds_at_the_saddle": "C–C 2.06 Å", "log10_prefactor": 13.2}, {"step": "2 H* → H2*, with no saddle by assumption", "times": "7", "values": "as above"}, {"step": "H2* → H2(g)", "times": "7", "values": "as above"}]}, "by_thermodynamics": {"about": "Each reactant's most favourable overall reaction by itself or with the film, whatever its rate, among the calculated solids and this network's gases, by rev-vdW-DF2's free energy at 300 °C.", "MoO2(acac)2": {"reaction": "22 Mo(s) + MoO2(acac)2(g) → 10 Mo2C(s) + 3 MoO2(s) + 7 H2(g)", "electronic energy, and free energy at 200, 300 and 400 °C with each gas at 1 bar, in eV": {"rev-vdW-DF2": [-9.83, -14.19, -14.71, -15.26], "r²SCAN+rVV10": [-9.15, -13.51, -14.02, -14.58], "optB88-vdW": [-9.86, -14.22, -14.74, -15.29], "RPBE": [-4.79, -9.15, -9.66, -10.22]}, "agreement": "The functionals agree on the sign at 300 °C, where they differ by up to 5.08 eV, or 38% of its mean size."}, "NH3": {"reaction": "2 Mo(s) + NH3(g) → Mo2N(s) + 3/2 H2(g)", "electronic energy, and free energy at 200, 300 and 400 °C with each gas at 1 bar, in eV": {"rev-vdW-DF2": [-0.29, -0.78, -0.82, -0.86], "r²SCAN+rVV10": [-0.12, -0.61, -0.64, -0.69], "optB88-vdW": [-0.35, -0.84, -0.88, -0.92], "RPBE": [0.37, -0.12, -0.16, -0.2]}, "agreement": "The functionals agree on the sign at 300 °C, where they differ by up to 0.72 eV, or 115% of its mean size."}}, "decomposition_in_the_gas": {"method": "Single points in Gaussian bases in our DFT code, on PBE0-D3(BJ) structures, for the single steps that a search with the learned potential OrbMol-v2 found likeliest. Saddles have transition-state theory's rates, and bonds that break without one a ceiling, from rejoining at every collision. The rates are for 10 Pa of the vapour in 100 Pa of N2, and are forward ones alone, so less is lost where the products rejoin. Surfaces, chains and routes of several steps aren't counted, and can be far faster. Against 5 measured rates of silanes' and aluminium alkyls' eliminations at high pressure, the rates were off by a mean factor of 18.1 in ωB97M-V, 19.8 in PBE0-D3(BJ) and 86.0 in r²SCAN-D4. As free-energy barriers, in ωB97M-V, 8 differences between them of over 0.2 eV (0.68 on average) were 29% off, and 100% had the right sign. So ωB97M-V missed our pass mark (tenfold, with differences under 50% off and 85% right in sign). No transition metal's rate was checked, nor the slowing at low pressure. These rates aren't in the simulation.", "MoO2(acac)2": {"fastest_at_400_°C": "MoO2(acac)2 → MoO2(CH3C(O)CHC(CH2)O) + Hacac", "log10 of the calculated channels' forward rate per second at 200, 300 and 400 °C": {"ωB97M-V": [-7.6, -4.1, -1.4], "PBE0-D3(BJ)": [-6.2, -2.9, -0.6], "r²SCAN-D4": [-5.9, -2.7, -0.4], "ωB97M(2)": [-8.1, -4.5, -2.0], "CCSD(T)": [-8.0, -4.4, -1.9]}}, "NH3": {"fastest_at_400_°C": "NH3 → NH2 + H", "log10 of a ceiling on the calculated channels' forward rate per second at 200, 300 and 400 °C": {"ωB97M-V": [-38.2, -29.6, -23.6], "PBE0-D3(BJ)": [-36.8, -28.6, -22.7], "r²SCAN-D4": [-36.3, -28.1, -22.3], "ωB97M(2)": [-38.4, -29.8, -23.8], "CCSD(T)": [-37.9, -29.4, -23.5]}}}}, "simulated_growth": {"about": "Simulated every 25 °C. Growth is the metal's atoms a nm² in the last cycle, and counts from 0.15. It's unlimited, as in chemical vapour deposition, if it's over 30 or if a dose of the precursor by itself still deposits over a quarter as much after 200 to 1,900 s of it, on the shared steps, which lack any traps or routes that this cycle's add. That deposit may then still be changing, by tenfold or more. What one reactant deposits otherwise is named at about that share, and etching is a net loss of the metal. Such rates assume an endless supply of gas. Self-limited growth needn't be saturated, since the cycle may clear the residues that stop a reactant by itself. A window is where growth is self-limited, the metal's share of the deposit is within 9 at.% of the film's, the precursor doesn't go on depositing with its residues, and no foreign solid is named. One is named only if it's favoured at the end of every dose (in unlimited growth, of the precursor's), among the elements and the incomplete set of compounds, nearly all binary, that were calculated. The face also has to hold over one atom a nm² of each of its foreign elements, even if only in whole ligands, so a solid may be favoured within a window too. Of several, the one that gains most for each of its atoms is named, though another may be more stable. All four functionals put every checked deposition from a halide, a carbonyl or RuO4 too far uphill, by about half of its enthalpy's mean size, so a lack of growth, or etching, may be false even where they agree.", "doubt": "The precursor's carbon has no sink in the model's main runs, so any that stays shuts the face, and limits the growth by assumption. A lack of deposition by the precursor alone, or a window's upper end, is therefore no sign that it's stable. In the other limit, if its carbon can also become graphite with no barrier, which may be too easy, the precursor alone first goes on depositing at 625 °C in rev-vdW-DF2. Only bare C atoms and chains become graphite, so any other fragments can jam the face, and delay that by over 100 K.", "rev-vdW-DF2": {"outcomes": {"50 to 450 °C": "no growth of Mo, with solid C favoured", "475 to 575 °C": "no growth of Mo, with solid MoC favoured", "600 to 650 °C": "self-limited growth, with solid MoC favoured"}, "°C": [100, 150, 200, 250, 300, 350, 400], "Mo in a cycle": [0, 0, 0, 0, 0, 0, 0.013], "Mo from the precursor alone, with no sink for its carbon": [0, 0, 0, 0, 0, 0, 0], "C left in broken ligands by its first dose": [5.0, 6.1, 9.4, 9.3, 9.2, 9.0, 9.0], "at_400_°C_where_the_cycles_give_no_growth": {"left_on_each_nm2": {"N*": 8.7, "O*": 7.7, "C2*": 2.5, "C*": 0.55}, "most_limiting_step": "C2* + O* → CCO*, in the dose and purge of NH3. Its barrier on the bare face is 2.70 eV. Made ten times faster both ways, it raises the growth a few cycles later from 0.013 to 0.031, the most of 4 tried that pile up no residue. Over the last 20 of 200 more cycles the mean growth is 0.03 with that haste, and 0.009 without."}}, "r²SCAN+rVV10": {"outcomes": {"50 to 500 °C": "no growth of Mo, with solid C favoured", "525 to 625 °C": "no growth of Mo, with solid MoC favoured", "650 °C": "self-limited growth, with solid MoC favoured"}, "°C": [100, 150, 200, 250, 300, 350, 400], "Mo in a cycle": [0, 0, 0, 0, 0, 0, 0], "Mo from the precursor alone, with no sink for its carbon": [0, 0, 0, 0, 0, 0, 0], "Mo from the precursor alone, if its residues can form solids, and its carbon graphite, with no barrier": [0, 0.014, 0.014, 0, 0, 0, 0], "C left in broken ligands by its first dose": [5.1, 5.8, 9.4, 9.3, 9.3, 9.1, 9.0], "at_400_°C_where_the_cycles_give_no_growth": {"left_on_each_nm2": {"N*": 10, "O*": 6.0, "CN*": 3.3, "C2*": 0.74}, "most_limiting_step": "The face is still slowly filling with O, of which the doses remove less than they bring."}}, "optB88-vdW": {"outcomes": {"50 to 525 °C": "no growth of Mo, with solid C favoured", "550 to 650 °C": "self-limited growth, with solid MoC favoured"}, "°C": [100, 150, 200, 250, 300, 350, 400], "Mo in a cycle": [0, 0, 0, 0, 0, 0.0053, 0.014], "Mo from the precursor alone, with no sink for its carbon": [0, 0, 0, 0, 0, 0, 0], "Mo from the precursor alone, if its residues can form solids, and its carbon graphite, with no barrier": [0, 0.0066, 0, 0, 0, 0], "C left in broken ligands by its first dose": [5.7, 9.7, 9.6, 9.3, 9.1, 8.8, 8.9], "at_400_°C_where_the_cycles_give_no_growth": {"left_on_each_nm2": {"O*": 12, "N*": 8.1, "C2*": 0.66, "C*": 0.5}, "most_limiting_step": "C* + O* → CO*, in the dose and purge of NH3. Its barrier on the bare face is 2.54 eV. Made ten times faster both ways, it raises the growth a few cycles later from 0.013 to 0.026, the most of 1 tried that pile up no residue. Over the last 20 of 200 more cycles the mean growth is 0.032 with that haste, and 1.6e-06 without."}}, "RPBE": {"outcomes": {"50 to 225 °C": "no growth of Mo, with solid C favoured", "250 to 650 °C": "no growth of Mo, with solid Mo2C favoured"}, "°C": [100, 150, 200, 250, 300, 350, 400], "Mo in a cycle": [0, 0, 0, 0, 0, 0, 0], "Mo from the precursor alone, with no sink for its carbon": [0, 0, 0, 0, 0, 0, 0], "Mo from the precursor alone, if its residues can form solids, and its carbon graphite, with no barrier": [0, 0, 0, 0, 0, 0, 0], "C left in broken ligands by its first dose": [5.4, 7.1, 6.7, 5.6, 4.7, 4.5, 4.4], "at_400_°C_where_the_cycles_give_no_growth": {"left_on_each_nm2": {"N*": 7.8, "O*": 2.9, "C2*": 2.2, "C*": 0.41}, "most_limiting_step": "C2* + O* → CCO*, in the dose and purge of NH3. Its barrier on the bare face is 2.70 eV. Made ten times faster both ways, it raises the growth a few cycles later from 0.00024 to 0.00056, the most of 30 tried that pile up no residue. Over the last 20 of 200 more cycles the mean growth is 0.00059 with that haste, and 0.00024 without."}}, "rev-vdW-DF2, if every adsorbate crowds every other": {"50 °C": "no growth of Mo, with solid C favoured", "75 °C": "no growth of Mo, with solid MoC favoured", "100 to 375 °C": "no growth of Mo, with solid C favoured", "400 to 425 °C": "no growth of Mo, with solid MoN favoured", "450 to 475 °C": "no growth of Mo, with solid Mo2N favoured", "500 °C": "no growth of Mo, with solid MoC favoured", "525 to 575 °C": "self-limited growth, with solid C favoured", "600 to 650 °C": "no growth of Mo, with solid C favoured"}}, "one_simulated_cycle": {"about": "Cycle 8 of rev-vdW-DF2's simulation at 600 °C, on each nm². Only the largest amounts are given.", "doses": [{"dose": "MoO2(acac)2", "gases_given_off_less_taken_up": {"H2(g)": 1.3, "CO(g)": 1.1, "N2(g)": 0.046}, "left_after_its_purge": {"N*": 7.0, "C2*": 5.9, "C*": 2.0}}, {"dose": "NH3", "gases_given_off_less_taken_up": {"H2(g)": 270, "NH3(g)": -180, "N2(g)": 89, "HCN(g)": 0.77}, "left_after_its_purge": {"N*": 7.1, "C2*": 5.4, "C*": 2.3}}]}, "simulated_window_up_to_400_°C": {"rev-vdW-DF2": "none", "r²SCAN+rVV10": "none", "optB88-vdW": "none", "RPBE": "none", "agreement": "No functional has one.", "rev-vdW-DF2, if every adsorbate crowds every other": "none"}}